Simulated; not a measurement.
{"formula": "NaSb2F7·H2O", "space_group": "P2_1/c", "property": "refractive index and optical absorption", "method": {"name": "r²SCAN by independent particles, moved to HSE06's gap, without excitons, local fields, phonons or spin–orbit coupling", "program": "dft", "known_error": "In our tests on 54 crystals with direct gaps over 1.2 eV, it missed the refractive index measured below the gap by 3% on average, while Abbe numbers were about a quarter too high, and absorption near the edge was often only half the measured."}, "notes": ["If p, d or f levels of Sb form a band edge, spin–orbit coupling mixes them, which can brighten a weak or forbidden transition, though not one that parity forbids, and can shrink the spread between polarisations.", "The remaining notes are on the crystal's structure and ground state.", "The gap of a halide in r²SCAN is typically 25 to 35% too narrow, by our tests."], "structure": {"cell": {"a": 5.338, "b": 9.457, "c": 13.517, "beta": 96.22}, "sites": [["Na", "4e", 0.2383, 0.0615, 0.4249], ["Sb", "4e", 0.2161, 0.6638, 0.5236], ["Sb", "4e", 0.3779, 0.2006, 0.7086], ["O", "4e", 0.0623, 0.5035, 0.2127], ["H", "4e", 0.0388, 0.531, 0.7367], ["H", "4e", 0.1571, 0.5835, 0.2437], ["F", "4e", 0.008, 0.1766, 0.8727], ["F", "4e", 0.0915, 0.6461, 0.9888], ["F", "4e", 0.1061, 0.1035, 0.0615], ["F", "4e", 0.2953, 0.7137, 0.3199], ["F", "4e", 0.425, 0.5445, 0.7289], ["F", "4e", 0.4299, 0.1025, 0.5812], ["F", "4e", 0.4667, 0.7131, 0.1349]], "relaxed_in": "r²SCAN", "starting_structure": "a calculated one from the Materials Project"}, "values": {"refractive_index_at_long_wavelengths": 1.62, "electronic_permittivity": 2.62, "refractive_index_at_589_nm": 1.64, "refractive_index_at_589_nm_by_polarisation": {"at 17° from a": 1.62, "along b": 1.65, "at 23° from c": 1.66}, "birefringence_at_long_wavelengths": 0.041, "birefringence_at_589_nm": 0.046, "abbe_number": 39, "onset_of_direct_absorption_at_1_per_μm_eV": 6.04, "onset_above_band_gap_eV": 0.15, "onset_of_direct_absorption_at_10_per_μm_eV": 6.24, "direct_absorption_at_589_nm_per_μm": 0, "efficiency_of_an_ideal_solar_cell_0.5_μm_thick_by_direct_absorption_percent": 0.0}, "ground_state": {"method": "r²SCAN", "program": "dft", "energy_above_hull_meV_per_atom": 0, "magnetic_order": "none"}, "notes_on_the_results": {"notes": ["Every transition is moved up by 0.82 eV, which makes the least direct gap 5.88 eV, as in HSE06. That is also its band gap.", "The transition across r²SCAN's least direct gap, at Γ, is forbidden or nearly so: its Kane energy 2|p|²/m is under 0.01 eV. The first transition at that point whose mean Kane energy is 1 eV or more lies 0.43 eV higher.", "Some polarisation reaches 1 per μm at 6.01 eV, and at 6.13 eV all of them do, a spread of 0.12 eV. The first polarisation lies along b and the last nearly perpendicular to the bc plane, 90° apart.", "Up to 13 eV, the mean ε₂, smoothed by 0.1 eV, has peaks of 4.1 at 7.1 eV and 2.7 at 8.4 eV.", "The onsets share the error of HSE06's gap. In our tests on crystals other than halides to which it gave 4 to 6 eV, HSE06 missed 14 measured band gaps by 0.4 eV on average, nearly always too narrow, and 28 edges of absorption by as much, either way."]}, "run_times": {"this_property": ["HSE06 single point with band energies (52 atoms, 8 k-points, bands at 4 k-points): 33 s on 32 vCPUs (AMD EPYC).", "r²SCAN single point with independent-particle optics (52 atoms, 30 k-points, 340 bands, k·p interpolation between the k-points): 52 s on 16 vCPUs (AMD EPYC).", "r²SCAN single point with independent-particle optics (52 atoms, 30 k-points, 1 k-point for the optics, 95 empty bands): 26 s on 16 vCPUs (AMD EPYC).", "Together these used 38 vCPU-minutes."]}}